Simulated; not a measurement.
{"series": "OH, at the dangling bond that H160 leaves in a stack of Si₃N₄ on the polar faces of Al₀.₂₅Ga₀.₇₅N, and in stacks of the same bonding, by the channel's share of Al", "what_changes": "the channel's share of Al", "about": "These values are gathered from the members' own records, and the series may have further members that aren't given here. A pair of members is compared in the methods that have both. The methods disagree on it if two put it in opposite orders, each by more than any stated margin, and it's otherwise too close to tell if one is within that margin. Signs are counted likewise. A percentage is null where the mean size is within the margin. Agreement between methods doesn't show that they're right.", "quantities": [{"quantity": "the binding energy against the free atoms or radicals, in eV, with the Fermi level at mid-gap in the material that each member names", "methods_and_checks": [{"for": ["0%: a dangling bond on Ga, backed by three N, with GaN"], "about": "Plane-wave PAW DFT, with waves that fade out about a cutoff of 510 eV and end at 561, the one k-point (¼, ¼, ¼) and 0.01 eV of Gaussian smearing. The meta-GGA r²SCAN and the screened hybrid HSE06 each relaxed all the atoms, at a fixed lattice. The learned potential PET-MAD proposed the forms. Each defect is in its lowest held charge, and a group such as OH is whole unless a note says otherwise. A layer's band edges are calculated apart, in the same functional on a k-mesh, and lined up by the potential at its inner atoms. They are the bulk material's, and lack a thin layer's confinement, though a monolayer's are those of the lone sheet. A crystal's have r²SCAN's shift from spin–orbit coupling, which nothing else has, and a glass's lie in the tails of its bands. Against 10 measured activation energies of H₂'s reaction with dangling bonds and of the H's loss, with zero-point terms, HSE06 was 0.35 eV off on average (16% of their size). That missed our marks, but beat predicting no change between like cases. The others' mean misses were: HISS 0.36 eV (17%), r²SCAN 0.39 eV (18%). At the Si and Ge of a channel, its barriers counted from H₂ in the gas were on average 0.33 eV too low (21%), and its energies to free an H atom 0.48 eV too high (18%). Some of the measured barriers count from H₂ dissolved in the oxide, which could move that first error by 0.1 eV (6%) either way. Those are all in Si, SiGe, SiC or SiO₂, and no other material's, passivant's or step's energy was checked. r²SCAN's anharmonic X–H stretches were on average 2.6% from 12 measured ones, some of them on free surfaces. That failed our check, as it did no better between like cases than predicting no change. Against 10 measured levels of dangling bonds at Si and SiC under SiO₂, HSE06 was 0.58 eV off on average (28% of the gap). That failed our check, as it did no better between like cases than predicting no change. On Si its +1/0 levels were on average 0.31 eV too low (28%), and its 0/−1 levels 0.13 eV too high (12%). On SiC those of a C adatom over a second-layer C, which may not be the measured centre, were 2.01 eV too high (62%). On the hollow site, which was tried afterwards, its +1/0 level was 0.43 eV too low (13%), and its 0/−1 level 0.92 eV too high (28%). Against 46 measured levels of main-group defects in bulk crystals, placed in the middle of such stacks' channels, HSE06 gave a value for 43, and was 0.13 eV off on average (7% of the gap). That missed our marks, but beat predicting no change between like cases. Against 24 measured levels of transition metals placed likewise, HSE06 was 0.18 eV off on average (13% of the gap). That passed our check. Against 9 measured levels in insulators, which are less surely assigned, HSE06 gave a value for 7, and was 0.54 eV off on average (8% of the insulator's calculated gap), mostly too low. That missed our marks, but beat predicting no change between like cases. Against 36 measured valence offsets at insulators, HSE06 was 0.73 eV off on average (36% of their size), mostly too low. That missed our marks, but beat predicting no change between like cases. HSE06's isotropic hyperfine couplings were a median of 22% from 9 measured ones. That missed our marks, but beat predicting no change between like cases. For Si₃N₄ on the polar faces of GaN, the HSE06 barrier for holes from amorphous Si₃N₄ into GaN, at its (0001) face, is 0.10 eV (23%) over the median of 4 laboratories' measurements, which span 1.6 eV. For Si₃N₄ on the polar faces of GaN, the HSE06 barrier for holes from GaN into amorphous Si₃N₄, at its (000-1) face, is 0.51 eV (11% of the latter layer's calculated gap) under the median of 2 laboratories' measurements. At the nitride's K centre (a dangling bond on Si with three N behind it), HSE06 had the neutral's spin on that Si, as measured, at 6 of 6 sites, and the measured negative U at 2 of 6 sites (with no value at 1). The mean of its two levels was 1.22 eV too low (27% of the gap). This is no independent check. "}, {"for": ["25%: a dangling bond on Ga, backed by three N, with Al₀.₂₅Ga₀.₇₅N"], "about": "Plane-wave PAW DFT, with waves that fade out about a cutoff of 510 eV and end at 561, the one k-point (¼, ¼, ¼) and 0.01 eV of Gaussian smearing. The meta-GGA r²SCAN and the screened hybrid HSE06 each relaxed all the atoms, at a fixed lattice. The learned potential PET-MAD proposed the forms. Each defect is in its lowest held charge, and a group such as OH is whole unless a note says otherwise. A layer's band edges are calculated apart, in the same functional on a k-mesh, and lined up by the potential at its inner atoms. They are the bulk material's, and lack a thin layer's confinement, though a monolayer's are those of the lone sheet. A crystal's have r²SCAN's shift from spin–orbit coupling, which nothing else has, and a glass's lie in the tails of its bands. Against 10 measured activation energies of H₂'s reaction with dangling bonds and of the H's loss, with zero-point terms, HSE06 was 0.35 eV off on average (16% of their size). That missed our marks, but beat predicting no change between like cases. The others' mean misses were: HISS 0.36 eV (17%), r²SCAN 0.39 eV (18%). At the Si and Ge of a channel, its barriers counted from H₂ in the gas were on average 0.33 eV too low (21%), and its energies to free an H atom 0.48 eV too high (18%). Some of the measured barriers count from H₂ dissolved in the oxide, which could move that first error by 0.1 eV (6%) either way. Those are all in Si, SiGe, SiC or SiO₂, and no other material's, passivant's or step's energy was checked. r²SCAN's anharmonic X–H stretches were on average 2.6% from 12 measured ones, some of them on free surfaces. That failed our check, as it did no better between like cases than predicting no change. Against 10 measured levels of dangling bonds at Si and SiC under SiO₂, HSE06 was 0.58 eV off on average (28% of the gap). That failed our check, as it did no better between like cases than predicting no change. On Si its +1/0 levels were on average 0.31 eV too low (28%), and its 0/−1 levels 0.13 eV too high (12%). On SiC those of a C adatom over a second-layer C, which may not be the measured centre, were 2.01 eV too high (62%). On the hollow site, which was tried afterwards, its +1/0 level was 0.43 eV too low (13%), and its 0/−1 level 0.92 eV too high (28%). Against 46 measured levels of main-group defects in bulk crystals, placed in the middle of such stacks' channels, HSE06 gave a value for 43, and was 0.13 eV off on average (7% of the gap). That missed our marks, but beat predicting no change between like cases. Against 24 measured levels of transition metals placed likewise, HSE06 was 0.18 eV off on average (13% of the gap). That passed our check. Against 9 measured levels in insulators, which are less surely assigned, HSE06 gave a value for 7, and was 0.54 eV off on average (8% of the insulator's calculated gap), mostly too low. That missed our marks, but beat predicting no change between like cases. Against 36 measured valence offsets at insulators, HSE06 was 0.73 eV off on average (36% of their size), mostly too low. That missed our marks, but beat predicting no change between like cases. HSE06's isotropic hyperfine couplings were a median of 22% from 9 measured ones. That missed our marks, but beat predicting no change between like cases. For Si₃N₄ on the polar faces of Al₀.₂₅Ga₀.₇₅N, the HSE06 barrier for holes from Al₀.₂₅Ga₀.₇₅N into amorphous Si₃N₄, at its (0001) face, is 0.83 eV (19% of the latter layer's calculated gap) under one laboratory's measurement. For Si₃N₄ on the polar faces of Al₀.₂₅Ga₀.₇₅N, the HSE06 barrier for electrons from Al₀.₂₅Ga₀.₇₅N into amorphous Si₃N₄, at its (0001) face, is 0.70 eV (94%) over one laboratory's measurement. At the nitride's K centre (a dangling bond on Si with three N behind it), HSE06 had the neutral's spin on that Si, as measured, at 6 of 6 sites, and the measured negative U at 2 of 6 sites (with no value at 1). The mean of its two levels was 1.22 eV too low (27% of the gap). This is no independent check. "}], "members": [{"member": "0%: a dangling bond on Ga, backed by three N, with GaN", "note": "At mid-gap HSE06 has the charge +1 when bare, and 0 with the passivant. The stack was built round an H atom at this site, so a larger passivant may have less room than one that was there as the insulator grew. In HSE06 the passivant isn't only a cap, as it also bonds to other atoms: in charge 0, Si201. Such a charge's energies aren't those of one bond. Bare: In HSE06's charge −1 every held start rebonded, so that the defect left the site at which it was made, or spread into the glass. A level to a charge that stayed includes that rearrangement, which needn't be undone when the carrier returns.", "HSE06": 4.3, "HISS": 4.42, "r²SCAN": 4.7}, {"member": "25%: a dangling bond on Ga, backed by three N, with Al₀.₂₅Ga₀.₇₅N", "note": "At mid-gap HSE06 has the charge +1 when bare, and 0 with the passivant. The stack was built round an H atom at this site, so a larger passivant may have less room than one that was there as the insulator grew. In HSE06 the passivant isn't only a cap, as it also bonds to other atoms: in charge +2, +1 and 0, Si201. Such a charge's energies aren't those of one bond. Bare: In HSE06's charge −1 every held start rebonded, so that the defect left the site at which it was made, or spread into the glass. A level to a charge that stayed includes that rearrangement, which needn't be undone when the carrier returns. ", "HSE06": 4.34, "HISS": 4.44, "r²SCAN": 4.77}], "agreement": {"margin": 0.05, "all methods": {"on_each_member's_sign": {"agree": 2, "disagree": 0}, "on_each_pair's_order": {"agree": 0, "disagree": 0, "too_close_to_tell": 1}}, "HISS against HSE06": {"on_each_member's_sign": {"agree": 2, "disagree": 0}, "on_each_pair's_order": {"agree": 0, "disagree": 0, "too_close_to_tell": 1}, "mean_difference": 0.11, "mean_absolute_difference_as_percent_of_the_mean_size": 2.5, "mean_absolute_difference_in_changes_between_members_as_percent_of_their_mean_size": null}, "r²SCAN against HSE06": {"on_each_member's_sign": {"agree": 2, "disagree": 0}, "on_each_pair's_order": {"agree": 0, "disagree": 0, "too_close_to_tell": 1}, "mean_difference": 0.415, "mean_absolute_difference_as_percent_of_the_mean_size": 9.6, "mean_absolute_difference_in_changes_between_members_as_percent_of_their_mean_size": null}}}, {"quantity": "the energy that passivation takes up, in eV, with atoms exchanged with their elements and the Fermi level at mid-gap in the material that each member names", "methods_and_checks": [{"for": ["0%: a dangling bond on Ga, backed by three N, with GaN"], "about": "Plane-wave PAW DFT, with waves that fade out about a cutoff of 510 eV and end at 561, the one k-point (¼, ¼, ¼) and 0.01 eV of Gaussian smearing. The meta-GGA r²SCAN and the screened hybrid HSE06 each relaxed all the atoms, at a fixed lattice. The learned potential PET-MAD proposed the forms. Each defect is in its lowest held charge, and a group such as OH is whole unless a note says otherwise. A layer's band edges are calculated apart, in the same functional on a k-mesh, and lined up by the potential at its inner atoms. They are the bulk material's, and lack a thin layer's confinement, though a monolayer's are those of the lone sheet. A crystal's have r²SCAN's shift from spin–orbit coupling, which nothing else has, and a glass's lie in the tails of its bands. Against 10 measured activation energies of H₂'s reaction with dangling bonds and of the H's loss, with zero-point terms, HSE06 was 0.35 eV off on average (16% of their size). That missed our marks, but beat predicting no change between like cases. The others' mean misses were: HISS 0.36 eV (17%), r²SCAN 0.39 eV (18%). At the Si and Ge of a channel, its barriers counted from H₂ in the gas were on average 0.33 eV too low (21%), and its energies to free an H atom 0.48 eV too high (18%). Some of the measured barriers count from H₂ dissolved in the oxide, which could move that first error by 0.1 eV (6%) either way. Those are all in Si, SiGe, SiC or SiO₂, and no other material's, passivant's or step's energy was checked. r²SCAN's anharmonic X–H stretches were on average 2.6% from 12 measured ones, some of them on free surfaces. That failed our check, as it did no better between like cases than predicting no change. Against 10 measured levels of dangling bonds at Si and SiC under SiO₂, HSE06 was 0.58 eV off on average (28% of the gap). That failed our check, as it did no better between like cases than predicting no change. On Si its +1/0 levels were on average 0.31 eV too low (28%), and its 0/−1 levels 0.13 eV too high (12%). On SiC those of a C adatom over a second-layer C, which may not be the measured centre, were 2.01 eV too high (62%). On the hollow site, which was tried afterwards, its +1/0 level was 0.43 eV too low (13%), and its 0/−1 level 0.92 eV too high (28%). Against 46 measured levels of main-group defects in bulk crystals, placed in the middle of such stacks' channels, HSE06 gave a value for 43, and was 0.13 eV off on average (7% of the gap). That missed our marks, but beat predicting no change between like cases. Against 24 measured levels of transition metals placed likewise, HSE06 was 0.18 eV off on average (13% of the gap). That passed our check. Against 9 measured levels in insulators, which are less surely assigned, HSE06 gave a value for 7, and was 0.54 eV off on average (8% of the insulator's calculated gap), mostly too low. That missed our marks, but beat predicting no change between like cases. Against 36 measured valence offsets at insulators, HSE06 was 0.73 eV off on average (36% of their size), mostly too low. That missed our marks, but beat predicting no change between like cases. HSE06's isotropic hyperfine couplings were a median of 22% from 9 measured ones. That missed our marks, but beat predicting no change between like cases. For Si₃N₄ on the polar faces of GaN, the HSE06 barrier for holes from amorphous Si₃N₄ into GaN, at its (0001) face, is 0.10 eV (23%) over the median of 4 laboratories' measurements, which span 1.6 eV. For Si₃N₄ on the polar faces of GaN, the HSE06 barrier for holes from GaN into amorphous Si₃N₄, at its (000-1) face, is 0.51 eV (11% of the latter layer's calculated gap) under the median of 2 laboratories' measurements. At the nitride's K centre (a dangling bond on Si with three N behind it), HSE06 had the neutral's spin on that Si, as measured, at 6 of 6 sites, and the measured negative U at 2 of 6 sites (with no value at 1). The mean of its two levels was 1.22 eV too low (27% of the gap). This is no independent check. "}, {"for": ["25%: a dangling bond on Ga, backed by three N, with Al₀.₂₅Ga₀.₇₅N"], "about": "Plane-wave PAW DFT, with waves that fade out about a cutoff of 510 eV and end at 561, the one k-point (¼, ¼, ¼) and 0.01 eV of Gaussian smearing. The meta-GGA r²SCAN and the screened hybrid HSE06 each relaxed all the atoms, at a fixed lattice. The learned potential PET-MAD proposed the forms. Each defect is in its lowest held charge, and a group such as OH is whole unless a note says otherwise. A layer's band edges are calculated apart, in the same functional on a k-mesh, and lined up by the potential at its inner atoms. They are the bulk material's, and lack a thin layer's confinement, though a monolayer's are those of the lone sheet. A crystal's have r²SCAN's shift from spin–orbit coupling, which nothing else has, and a glass's lie in the tails of its bands. Against 10 measured activation energies of H₂'s reaction with dangling bonds and of the H's loss, with zero-point terms, HSE06 was 0.35 eV off on average (16% of their size). That missed our marks, but beat predicting no change between like cases. The others' mean misses were: HISS 0.36 eV (17%), r²SCAN 0.39 eV (18%). At the Si and Ge of a channel, its barriers counted from H₂ in the gas were on average 0.33 eV too low (21%), and its energies to free an H atom 0.48 eV too high (18%). Some of the measured barriers count from H₂ dissolved in the oxide, which could move that first error by 0.1 eV (6%) either way. Those are all in Si, SiGe, SiC or SiO₂, and no other material's, passivant's or step's energy was checked. r²SCAN's anharmonic X–H stretches were on average 2.6% from 12 measured ones, some of them on free surfaces. That failed our check, as it did no better between like cases than predicting no change. Against 10 measured levels of dangling bonds at Si and SiC under SiO₂, HSE06 was 0.58 eV off on average (28% of the gap). That failed our check, as it did no better between like cases than predicting no change. On Si its +1/0 levels were on average 0.31 eV too low (28%), and its 0/−1 levels 0.13 eV too high (12%). On SiC those of a C adatom over a second-layer C, which may not be the measured centre, were 2.01 eV too high (62%). On the hollow site, which was tried afterwards, its +1/0 level was 0.43 eV too low (13%), and its 0/−1 level 0.92 eV too high (28%). Against 46 measured levels of main-group defects in bulk crystals, placed in the middle of such stacks' channels, HSE06 gave a value for 43, and was 0.13 eV off on average (7% of the gap). That missed our marks, but beat predicting no change between like cases. Against 24 measured levels of transition metals placed likewise, HSE06 was 0.18 eV off on average (13% of the gap). That passed our check. Against 9 measured levels in insulators, which are less surely assigned, HSE06 gave a value for 7, and was 0.54 eV off on average (8% of the insulator's calculated gap), mostly too low. That missed our marks, but beat predicting no change between like cases. Against 36 measured valence offsets at insulators, HSE06 was 0.73 eV off on average (36% of their size), mostly too low. That missed our marks, but beat predicting no change between like cases. HSE06's isotropic hyperfine couplings were a median of 22% from 9 measured ones. That missed our marks, but beat predicting no change between like cases. For Si₃N₄ on the polar faces of Al₀.₂₅Ga₀.₇₅N, the HSE06 barrier for holes from Al₀.₂₅Ga₀.₇₅N into amorphous Si₃N₄, at its (0001) face, is 0.83 eV (19% of the latter layer's calculated gap) under one laboratory's measurement. For Si₃N₄ on the polar faces of Al₀.₂₅Ga₀.₇₅N, the HSE06 barrier for electrons from Al₀.₂₅Ga₀.₇₅N into amorphous Si₃N₄, at its (0001) face, is 0.70 eV (94%) over one laboratory's measurement. At the nitride's K centre (a dangling bond on Si with three N behind it), HSE06 had the neutral's spin on that Si, as measured, at 6 of 6 sites, and the measured negative U at 2 of 6 sites (with no value at 1). The mean of its two levels was 1.22 eV too low (27% of the gap). This is no independent check. "}], "members": [{"member": "0%: a dangling bond on Ga, backed by three N, with GaN", "note": "At mid-gap HSE06 has the charge +1 when bare, and 0 with the passivant. The stack was built round an H atom at this site, so a larger passivant may have less room than one that was there as the insulator grew. In HSE06 the passivant isn't only a cap, as it also bonds to other atoms: in charge 0, Si201. Such a charge's energies aren't those of one bond. Bare: In HSE06's charge −1 every held start rebonded, so that the defect left the site at which it was made, or spread into the glass. A level to a charge that stayed includes that rearrangement, which needn't be undone when the carrier returns.", "HSE06": -3.91, "HISS": -4.19, "r²SCAN": -4.25}, {"member": "25%: a dangling bond on Ga, backed by three N, with Al₀.₂₅Ga₀.₇₅N", "note": "At mid-gap HSE06 has the charge +1 when bare, and 0 with the passivant. The stack was built round an H atom at this site, so a larger passivant may have less room than one that was there as the insulator grew. In HSE06 the passivant isn't only a cap, as it also bonds to other atoms: in charge +2, +1 and 0, Si201. Such a charge's energies aren't those of one bond. Bare: In HSE06's charge −1 every held start rebonded, so that the defect left the site at which it was made, or spread into the glass. A level to a charge that stayed includes that rearrangement, which needn't be undone when the carrier returns. ", "HSE06": -3.95, "HISS": -4.22, "r²SCAN": -4.32}], "agreement": {"margin": 0.05, "all methods": {"on_each_member's_sign": {"agree": 2, "disagree": 0}, "on_each_pair's_order": {"agree": 0, "disagree": 0, "too_close_to_tell": 1}}, "HISS against HSE06": {"on_each_member's_sign": {"agree": 2, "disagree": 0}, "on_each_pair's_order": {"agree": 0, "disagree": 0, "too_close_to_tell": 1}, "mean_difference": -0.275, "mean_absolute_difference_as_percent_of_the_mean_size": 7.0, "mean_absolute_difference_in_changes_between_members_as_percent_of_their_mean_size": null}, "r²SCAN against HSE06": {"on_each_member's_sign": {"agree": 2, "disagree": 0}, "on_each_pair's_order": {"agree": 0, "disagree": 0, "too_close_to_tell": 1}, "mean_difference": -0.355, "mean_absolute_difference_as_percent_of_the_mean_size": 9.0, "mean_absolute_difference_in_changes_between_members_as_percent_of_their_mean_size": null}}}]}